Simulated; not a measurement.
{"formula": "InI", "space_group": "Cmcm", "property": "relaxed structure and ground state", "method": {"name": "revPBE+D3", "program": "dft", "in_general": "The crystal is relaxed with density functional theory in a plane-wave PAW code, using revPBE+D3, with spin. That is revPBE, a GGA functional, with the D3(BJ) correction for dispersion forces. DFT starts from a learned potential's guess (PET-MAD or PET-OMat) where that lies near the starting structure, and from the starting structure too where the guess goes far. A few collinear magnetic orders are tried wherever a moment survives, and the relaxation keeps the starting symmetry unless such an order lowers it. All this is at 0 K, for perfectly ordered crystals, without zero-point energy, spin–orbit coupling or a Hubbard U.", "caveats": ["Spin–orbit coupling, which is left out, may narrow this gap. In our tests on 207 iodides, pooled over methods from PBE and r²SCAN to hybrids and G₀W₀, it took 0.2 eV off the gap in the median, and up to 0.5."]}, "values": {"volume_Å3_per_atom": 35.51, "density_g_per_cm3": 5.65, "formation_energy_eV_per_atom": -0.463, "band_gap_eV": 1.07, "least_direct_gap_eV": 1.13, "magnetic_order": "none"}, "structure": {"cell": {"a": 4.767, "b": 12.603, "c": 4.73}, "sites": [["In", "4c", 0, 0.0982, 0.25], ["I", "4c", 0, 0.3544, 0.25]], "relaxed_in": "revPBE+D3", "starting_structure": "a measured one from the Crystallography Open Database", "before_relaxation": {"space_group": "Cmcm", "cell": {"a": 4.763, "b": 12.781, "c": 4.909}, "sites": [["In", "4c", 0, 0.1014, 0.25], ["I", "4c", 0, 0.3557, 0.25]]}}, "measured": ["Measured at an unlisted temperature: a = 4.763 Å, b = 12.781 Å and c = 4.909 Å (Meyer and Staffel, Zeitschrift für anorganische und allgemeine Chemie 574, 114, 1989; COD 1541230). The relaxed volume is 4.9% smaller. In the measured cell, the relaxed fractional coordinates put every atom within 0.05 Å of its measured place."], "notes_on_the_results": {"notes": ["Relaxed InI: space group Cmcm, 4 atoms in the primitive cell, 35.51 Å³ per atom, 5.65 g/cm³", "Neighbours: In has 5 I (1 at 3.23 and 4 at 3.41 Å) and 2 In at 3.42 Å [2 more I at 3.89 Å]. I has 5 In (1 at 3.23 and 4 at 3.41 Å).", "Formation energy: −0.463 eV per atom, from fcc In (space group Fm-3m, not its usual form) and solid I₂ (space group Cmce).", "Magnetism: no moments survive from a start with parallel spins.", "Band gap (revPBE+D3): 1.07 eV, indirect, from a point near k = (0.41, 1, 0) to a point near k = (0, 1, 0.31). The least direct gap is 1.13 eV, at a point near k = (0, 1, 0.31). Spin–orbit coupling, which is left out, may narrow this gap. In our tests on 207 iodides, pooled over methods from PBE and r²SCAN to hybrids and G₀W₀, it took 0.2 eV off the gap in the median, and up to 0.5. Here k is in the reciprocal axes of the conventional cell."]}, "run_times": {"this_calculation": ["revPBE+D3 single point (4 atoms, 75 k-points, spin-polarised): 6 s on 4 vCPUs (Intel Xeon).", "revPBE+D3 relaxation, 2 runs (4 atoms): 25 s (256 k-points, 6 steps) and 29 s (75 k-points, 8 steps) on 4 vCPUs (Intel Xeon).", "revPBE+D3 single point with band energies, 3 runs (4 atoms, 75 k-points): from 4 s (bands at 22 k-points) to 7 s (bands at 8 k-points) on 4 vCPUs (Intel Xeon), summing to 17 s.", "s-dftd3, D3 dispersion energies at several volumes (4 atoms): 1 s on 4 vCPUs (AMD EPYC).", "Together these used 5.2 vCPU-minutes."]}}